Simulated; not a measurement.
{"material": "amorphous SiO₂/largely crystalline HfO₂ with an oxide layer of 75% Ge and 25% Ti", "family": "dipole layers between amorphous silica and largely crystalline hafnia", "design": {"dopant": "Ge", "codopant": "Ti", "share": 25}, "added_cations_1e14_per_cm2": {"Ge": 5.44, "Ti": 1.81}, "method": "Learned potentials made this structure. NEP89 quenched the two films, and PET-MAD relaxed them, and then, with every mass set to 25 u, melted the middle of the stack at 5000 K, held it at 3200 K for 4.5 ps, cooled it to 1400 K in 9 ps and then to 100 K, and relaxed it. r²SCAN at 500 eV (PAW, Γ point, dipole correction) then relaxed it for up to 12 steps, towards 0.12 eV/Å. Atoms tagged 0 stayed where the potentials put them, and those tagged 2 moved as one body. The undoped stacks' and crystalline oxides' values were calculated beforehand in the DFT code, with the same PAW files. A threshold shift is the vacuum step of a blank, which is the same stack with a layer of HfO₂, less this stack's.", "check_against_measurements": "This method missed its check: for six elements, differences between mean shifts were 0.32 V off, where 0.25 was allowed and predicting no change gives 0.44. That supports a large change's direction, and not its size. The other quantities are unchecked. No measured shift was compared for Ge. Measured with Ti alone, in other stacks: about +0.25 V for 1 nm of its oxide (Maeng et al., Applied Physics Letters 96, 082905, 2010).", "limits": "There is no silicon channel, gate metal or fixed charge, and the layer was put at the interface by hand. The potentials have no explicit long-range electrostatics. PET-MAD's energies favour large dipoles more than r²SCAN's do, so it probably exaggerates differences between layers. The slab's free faces can set its gap. The melt's height is fixed by an assumed volume for each oxide, which the added thickness mostly repeats.", "note": "This is one small glass. Its step scatters from glass to glass by 0.6 to 1.2 V, depending on the layer, so only the mean of many is a prediction. A state's shares are as the DFT code divides it among the atoms, and another division would give other shares.", "zero_of_the_shifts": "The blank only adds HfO₂ to HfO₂, which should shift nothing, yet its vacuum step lies 0.26 ± 0.05 V from that of the stack with no layer, for an unknown cause. So the zero of these shifts is unsure by about that much, and those from the blank were mostly more negative than the measured ones. This layer's mean shift is negative from the blank and positive from the stack with no layer, so the calculation doesn't show which way it moves a threshold.", "threshold_shift_of_all_cells_V": {"mean": -0.03, "standard_error": 0.064, "cells": 124, "mean_from_the_stack_with_no_layer": 0.237}, "r2SCAN": {"vacuum_step_hafnia_less_silica_eV": -1.58, "slab_gap_eV": 3.7, "highest_filled_state_shares": {"Si": 0.0, "O": 0.95, "Hf": 0.03, "Ti": 0.02, "Ge": 0.01}, "lowest_empty_state_shares": {"Si": 0.01, "O": 0.24, "Hf": 0.02, "Ti": 0.69, "Ge": 0.04}, "threshold_shift_V": -0.333, "largest_force_left_eV_per_angstrom": 0.062, "dopants": {"Ge": {"effective_coordination_number": 4.1, "oxygen_bond_angstrom": 1.763, "share_of_its_oxygens_on_Si": 0.36, "share_of_its_oxygens_on_Hf": 0.32}, "Ti": {"effective_coordination_number": 3.64, "oxygen_bond_angstrom": 1.822, "share_of_its_oxygens_on_Si": 0.12, "share_of_its_oxygens_on_Hf": 0.38}}, "Si_O_Si_bridges": 42, "oxygens_on_one_Si": 12, "O_O_bonds": 0}, "structure_from_the_learned_potentials": {"cell_angstrom": [10.5, 10.5, 29.0], "elements": "Si Si O O O O Si Si O Si Si Si O O Si O O O O O Si Si Si O Si Si O O Si Si O Si O O O O O Si Si O O O O O O O O O O O Si O Si O O O Si O O O Si O O O O O O O O Si Si O O O O O O O O Hf Hf O Hf Hf O O Hf O O Hf Hf O O O Hf O O O O O O O Hf O O Hf Hf Hf Hf O O Hf Hf O O O Hf Hf O O O O O O Hf O O Hf Hf O O O O Hf O O Hf O O O Hf O Hf O O Ti O O Ge O O Ge Ge O Ge Ge O Ge O O Ti O O O O O O O", "tags": "010100010111011111010101011000001110111100011011101101011010000110011010122222112222222112211212121211111112222112212221112122121212211111221111111111111111111111111111", "positions_angstrom": [[0.085, 1.847, 6.291], [10.459, 9.243, 9.765], [5.733, 1.923, 8.954], [1.508, 2.784, 10.81], [9.48, 2.924, 5.66], [9.494, 8.159, 6.231], [8.336, 3.964, 6.287], [10.416, 0.389, 12.234], [6.788, 7.422, 6.002], [3.04, 3.006, 11.231], [6.841, 2.308, 10.071], [2.946, 0.334, 12.452], [6.843, 3.628, 5.712], [2.981, 7.103, 11.34], [4.027, 8.338, 11.197], [3.087, 4.343, 12.127], [7.038, 7.535, 11.06], [9.964, 9.508, 12.951], [8.656, 5.58, 6.183], [3.586, 10.264, 13.805], [0.212, 9.227, 6.582], [0.624, 4.133, 10.742], [4.4, 2.756, 8.559], [5.588, 3.844, 16.013], [8.275, 7.118, 6.663], [8.221, 7.427, 9.94], [0.084, 0.141, 10.618], [4.267, 8.167, 5.22], [3.259, 9.254, 5.97], [3.869, 7.798, 8.338], [1.657, 8.867, 5.859], [5.261, 3.991, 5.973], [5.08, 8.334, 12.406], [8.719, 0.185, 14.984], [0.129, 4.506, 12.224], [4.216, 2.88, 5.348], [3.194, 9.739, 11.287], [6.255, 2.361, 15.982], [8.861, 9.311, 14.13], [3.795, 3.383, 9.876], [1.594, 2.156, 5.742], [10.28, 0.24, 6.095], [2.362, 7.375, 8.766], [4.682, 8.151, 9.708], [1.41, 0.72, 12.751], [8.092, 7.309, 8.283], [8.272, 1.749, 9.533], [3.654, 1.728, 11.98], [6.698, 3.949, 10.425], [3.715, 9.208, 7.541], [6.609, 7.836, 12.618], [9.05, 6.171, 10.599], [5.203, 6.975, 5.899], [7.465, 8.996, 13.372], [8.313, 3.641, 7.868], [6.681, 6.584, 13.616], [8.967, 1.695, 14.458], [0.012, 2.103, 7.893], [0.701, 8.035, 10.554], [4.516, 6.73, 7.339], [3.172, 1.799, 6.019], [5.078, 5.465, 5.274], [3.427, 1.845, 7.63], [1.371, 5.399, 10.086], [9.876, 3.742, 9.85], [3.462, 0.288, 5.463], [4.916, 3.97, 7.586], [6.344, 1.983, 17.606], [6.617, 1.878, 11.664], [9.313, 2.744, 8.761], [1.821, 6.93, 10.218], [0.502, 9.185, 8.201], [10.376, 5.807, 16.067], [4.402, 4.304, 21.967], [1.926, 2.549, 23.725], [4.735, 6.054, 23.779], [9.985, 2.547, 23.78], [1.926, 6.051, 23.726], [3.656, 0.847, 18.299], [9.329, 6.207, 17.705], [3.292, 9.551, 22.252], [7.175, 9.552, 23.724], [5.88, 7.8, 23.354], [0.628, 4.296, 23.355], [4.402, 0.802, 21.968], [1.874, 7.802, 21.766], [0.627, 7.798, 23.353], [7.602, 2.431, 15.026], [10.264, 2.418, 15.113], [0.631, 0.797, 23.355], [8.543, 9.55, 22.252], [9.618, 6.73, 13.334], [6.047, 9.884, 19.057], [9.655, 0.798, 21.967], [4.52, 2.695, 18.604], [7.125, 7.797, 21.766], [8.849, 1.087, 18.23], [1.926, 9.549, 23.725], [0.398, 5.732, 19.343], [7.176, 6.053, 23.726], [5.861, 2.464, 20.051], [0.553, 9.421, 20.039], [7.203, 4.25, 19.671], [5.217, 1.258, 15.394], [0.823, 0.349, 17.992], [1.444, 7.553, 19.623], [1.687, 4.178, 19.582], [3.291, 6.053, 22.252], [5.877, 0.8, 23.354], [4.734, 9.55, 23.779], [7.172, 2.549, 23.724], [4.217, 9.324, 18.405], [9.834, 9.605, 18.475], [9.985, 6.048, 23.777], [1.875, 4.3, 21.769], [7.703, 5.895, 16.553], [8.542, 2.547, 22.253], [8.542, 6.048, 22.252], [4.732, 2.554, 23.78], [8.78, 4.122, 18.294], [3.055, 2.53, 20.131], [0.676, 3.256, 17.579], [9.652, 4.296, 21.968], [9.419, 8.332, 15.3], [3.292, 2.552, 22.252], [7.124, 0.8, 21.768], [0.49, 2.446, 19.884], [5.877, 4.302, 23.356], [6.211, 5.702, 15.368], [7.122, 4.302, 21.769], [7.97, 6.114, 19.989], [1.875, 0.802, 21.767], [9.653, 7.799, 21.965], [7.065, 8.02, 19.617], [8.347, 9.695, 20.104], [2.928, 5.939, 20.062], [7.182, 0.97, 19.54], [3.121, 4.106, 18.145], [4.403, 7.802, 21.965], [9.985, 9.548, 23.779], [1.879, 0.707, 19.604], [2.868, 7.815, 18.269], [4.038, 6.028, 18.172], [5.529, 4.675, 18.731], [5.405, 3.931, 13.429], [1.36, 2.804, 15.857], [2.629, 6.03, 16.597], [3.146, 9.601, 20.119], [3.7, 4.465, 13.732], [8.278, 8.049, 18.085], [8.016, 4.348, 12.882], [9.747, 2.612, 18.59], [9.188, 5.484, 12.229], [0.204, 7.847, 18.009], [0.004, 7.013, 14.835], [6.6, 3.6, 12.185], [2.372, 1.327, 15.885], [3.738, 0.328, 15.434], [4.075, 6.06, 14.284], [5.025, 6.835, 16.505], [3.215, 7.217, 15.541], [5.244, 7.503, 19.082], [8.899, 8.895, 9.95], [3.849, 9.313, 16.319], [8.398, 2.588, 20.159], [2.501, 3.756, 14.778], [1.64, 7.592, 14.636], [9.372, 1.526, 12.846]]}, "structure_after_r2SCAN": {"cell_angstrom": [10.5, 10.5, 29.0], "elements": "Si Si O O O O Si Si O Si Si Si O O Si O O O O O Si Si Si O Si Si O O Si Si O Si O O O O O Si Si O O O O O O O O O O O Si O Si O O O Si O O O Si O O O O O O O O Si Si O O O O O O O O Hf Hf O Hf Hf O O Hf O O Hf Hf O O O Hf O O O O O O O Hf O O Hf Hf Hf Hf O O Hf Hf O O O Hf Hf O O O O O O Hf O O Hf Hf O O O O Hf O O Hf O O O Hf O Hf O O Ti O O Ge O O Ge Ge O Ge Ge O Ge O O Ti O O O O O O O", "tags": "010100010111011111010101011000001110111100011011101101011010000110011010122222112222222112211212121211111112222112212221112122121212211111221111111111111111111111111111", "positions_angstrom": [[0.085, 1.847, 6.291], [10.498, 9.263, 9.753], [5.733, 1.923, 8.954], [1.535, 2.814, 10.845], [9.48, 2.924, 5.66], [9.494, 8.159, 6.231], [8.336, 3.964, 6.287], [10.543, 0.444, 12.138], [6.788, 7.422, 6.002], [3.078, 3.057, 11.202], [6.86, 2.299, 10.055], [3.072, 0.362, 12.359], [6.843, 3.628, 5.712], [3.0, 7.136, 11.345], [4.081, 8.338, 11.173], [3.183, 4.403, 12.071], [7.07, 7.619, 11.003], [10.018, 9.577, 12.821], [8.656, 5.58, 6.183], [3.792, 10.302, 13.669], [0.212, 9.227, 6.582], [0.635, 4.146, 10.742], [4.4, 2.756, 8.559], [5.758, 3.841, 15.971], [8.275, 7.118, 6.663], [8.258, 7.47, 9.912], [0.186, 0.191, 10.53], [4.267, 8.167, 5.22], [3.259, 9.254, 5.97], [3.869, 7.798, 8.338], [1.657, 8.867, 5.859], [5.261, 3.991, 5.973], [5.137, 8.332, 12.38], [8.826, 0.278, 14.855], [0.162, 4.542, 12.22], [4.216, 2.88, 5.348], [3.295, 9.767, 11.195], [6.49, 2.392, 15.837], [8.961, 9.383, 14.034], [3.78, 3.44, 9.828], [1.594, 2.156, 5.742], [10.28, 0.24, 6.095], [2.362, 7.375, 8.766], [4.717, 8.11, 9.688], [1.535, 0.699, 12.701], [8.092, 7.309, 8.283], [8.283, 1.731, 9.51], [3.739, 1.778, 11.904], [6.737, 3.943, 10.394], [3.715, 9.208, 7.541], [6.687, 7.899, 12.563], [9.066, 6.206, 10.576], [5.203, 6.975, 5.899], [7.534, 9.054, 13.338], [8.313, 3.641, 7.868], [6.856, 6.621, 13.513], [9.145, 1.772, 14.326], [0.012, 2.103, 7.893], [0.723, 8.058, 10.562], [4.516, 6.73, 7.339], [3.172, 1.799, 6.019], [5.078, 5.465, 5.274], [3.427, 1.845, 7.63], [1.379, 5.417, 10.091], [9.886, 3.734, 9.858], [3.462, 0.288, 5.463], [4.916, 3.97, 7.586], [6.679, 1.977, 17.432], [6.697, 1.886, 11.663], [9.313, 2.744, 8.761], [1.836, 6.948, 10.227], [0.502, 9.185, 8.201], [10.604, 5.876, 15.87], [4.744, 4.329, 21.756], [2.267, 2.573, 23.513], [5.076, 6.078, 23.567], [10.326, 2.571, 23.568], [2.267, 6.076, 23.514], [3.987, 0.879, 18.095], [9.61, 6.232, 17.535], [3.633, 9.575, 22.04], [7.516, 9.577, 23.512], [6.221, 7.824, 23.142], [0.97, 4.321, 23.143], [4.744, 0.826, 21.756], [2.216, 7.826, 21.555], [0.969, 7.822, 23.142], [7.8, 2.558, 14.86], [10.453, 2.434, 15.014], [0.972, 0.822, 23.143], [8.884, 9.574, 22.04], [9.766, 6.846, 13.232], [6.402, 9.894, 18.817], [9.996, 0.823, 21.755], [4.848, 2.741, 18.404], [7.466, 7.822, 21.555], [9.186, 1.111, 18.023], [2.267, 9.574, 23.513], [0.723, 5.761, 19.156], [7.518, 6.077, 23.515], [6.203, 2.49, 19.844], [0.889, 9.46, 19.829], [7.525, 4.276, 19.468], [5.488, 1.271, 15.231], [1.158, 0.378, 17.791], [1.772, 7.586, 19.415], [2.0, 4.201, 19.383], [3.632, 6.078, 22.04], [6.219, 0.824, 23.143], [5.075, 9.574, 23.567], [7.514, 2.574, 23.512], [4.556, 9.348, 18.216], [10.169, 9.624, 18.269], [10.327, 6.072, 23.565], [2.216, 4.325, 21.557], [7.943, 5.878, 16.412], [8.883, 2.572, 22.041], [8.883, 6.073, 22.04], [5.073, 2.578, 23.568], [9.102, 4.144, 18.102], [3.395, 2.565, 19.924], [0.986, 3.289, 17.43], [9.994, 4.32, 21.756], [9.628, 8.451, 15.196], [3.633, 2.577, 22.04], [7.466, 0.824, 21.556], [0.817, 2.462, 19.709], [6.218, 4.326, 23.144], [6.453, 5.684, 15.241], [7.464, 4.326, 21.557], [8.301, 6.139, 19.771], [2.216, 0.827, 21.555], [9.994, 7.824, 21.753], [7.386, 8.049, 19.413], [8.682, 9.715, 19.894], [3.245, 5.976, 19.861], [7.505, 0.988, 19.314], [3.434, 4.132, 17.959], [4.745, 7.826, 21.754], [10.326, 9.572, 23.567], [2.216, 0.741, 19.392], [3.188, 7.86, 18.06], [4.347, 6.048, 18.002], [5.834, 4.717, 18.586], [5.529, 3.967, 13.396], [1.579, 2.796, 15.711], [2.862, 6.066, 16.461], [3.484, 9.626, 19.915], [3.846, 4.548, 13.645], [8.592, 8.063, 17.885], [8.096, 4.397, 12.857], [10.057, 2.637, 18.426], [9.248, 5.56, 12.211], [0.526, 7.867, 17.815], [0.211, 7.137, 14.693], [6.708, 3.613, 12.148], [2.634, 1.351, 15.713], [4.004, 0.36, 15.285], [4.236, 6.147, 14.138], [5.287, 6.849, 16.336], [3.424, 7.284, 15.431], [5.559, 7.531, 18.904], [8.936, 8.938, 9.929], [4.155, 9.342, 16.147], [8.737, 2.605, 19.948], [2.69, 3.823, 14.71], [1.847, 7.712, 14.523], [9.541, 1.621, 12.724]]}, "run_times": ["melt and quench of 2 cells with the learned potential PET-MAD, 64 runs (168 atoms): 2,478 to 6,967 s each on 4 vCPUs (AMD EPYC, Intel Xeon).", "r²SCAN relaxation, 127 runs (168 atoms): 91 to 1,007 s each on 16 vCPUs (AMD EPYC, Intel Xeon).", "HSE06 single point, 4 runs (168 atoms): 656 to 1,028 s each on 16 vCPUs (AMD EPYC, Intel Xeon)."]}